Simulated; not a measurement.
{"formula": "FeNi2Ir", "space_group": "P4/mmm", "property": "Bader charges", "method": {"name": "r²SCAN, with Bader's analysis of the density", "program": "our DFT code", "known_error": "In our tests on over 100 crystals, our DFT code's and VASP's mean charges of an element differed by 0.01 e in the median, and by about 0.3 e at most, in perchlorates, where our DFT code's match a calculation with all the electrons."}, "notes": ["A Bader charge is not an oxidation state: in a salt it's usually smaller, and in an alloy it also counts how the atoms share the space.", "Our own script averages the atoms' charges, and gives any maximum of the density on a bond between two like atoms of a non-metal or metalloid to those atoms.", "Electrons between the atoms, as in an electride, count as an atom's unless the density has a maximum there.", "The values leave out spin–orbit coupling.", "The remaining notes are on the crystal's structure and ground state.", "r²SCAN puts the magnetic metals Cr, Fe and Co too low in energy beside many of their compounds, so one that has been made can seem unstable, most of all where that element is among its competing phases.", "r²SCAN can give a metal moments that are too large, or that the real one lacks, and can choose the wrong order."], "values": {"mean_charges_e": {"Fe": 0.7, "Ni": 0.05, "Ir": -0.8}, "mean_basin_volumes_Å3": {"Fe": 9.7, "Ni": 10.7, "Ir": 17.0}}, "structure": {"cell": {"a": 3.606, "c": 3.689}, "sites": [["Fe", "1a", 0, 0, 0], ["Ni", "2e", 0, 0.5, 0.5], ["Ir", "1c", 0.5, 0.5, 0]], "relaxed_in": "r²SCAN", "starting_structure": "a calculated one from the Alexandria database"}, "ground_state": {"method": "r²SCAN", "program": "our DFT code", "energy_above_hull_meV_per_atom": 9, "magnetic_order": "ferromagnetic"}, "run_times": {"this_property": ["Our DFT code, r²SCAN single point with Bader charges (4 atoms, 4,212 k-points, spin-polarised): 98 s on 4 vCPUs (AMD EPYC)."]}}